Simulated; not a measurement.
{"subject": "A step of wet etching: the Si–O bond of Si(CH₂NH₂)(OH)₂–OSiH₃, attacked in water by water, with 3 further water molecules", "context": "The cluster is a free molecule that stands for one site of a low-k film or a silane's monolayer, with no lattice to hold it. The etchant is met in rinses and every aqueous bath. Clusters and etchants are crossed systematically, so this needn't be a workable etch, and one step's rate isn't a film's etch rate.", "cluster_smiles": "NC[Si:1](O)(O)[O:2][SiH3]", "etchant_smiles": "[OH2:3]", "numbered_atoms": "1 is the centre, 2 leaves it, and 3 or an atom like it attacks. Protons on N, O, S and halogens are free to move, so the names are of the starting forms.", "total_charge": 0, "method": {"search": "A learned potential (OrbMol-v2), with a correction for the solvent that we fitted to DFT, searched at random for the complexes, intermediates and saddles, with protons passing directly or by way of the other molecules. It kept only paths on which the named etchant breaks the named bond, though a water may bind the centre too, and which leave the cluster's other bonds whole. So an attack by another of the molecules, on another bond or on a capping group may be faster. Most of that search ran on a quicker network that we taught to copy the potential, which then refined the lowest. All structures are closed shells, so no path by way of radicals, or of the solid's own electrons and holes, was searched.", "structures_and_vibrations": "B3LYP-D4 in PySCF, in a C-PCM continuum of water with SMD's radii (but at least 2 Å for metals), then converged the lowest candidates, followed each saddle downhill to both its ends by relaxations in short steps, and gave the vibrations, by differences of its forces. Its basis is def2-SVP on H to F, and def2-TZVP on heavier atoms without the main groups' f functions, with diffuse functions on N, chalcogens and halogens. Every structure, vibration and energy here is from DFT or beyond. ", "energies": "Final energies are single points by PySCF, in the def2-TZVPD basis with density fitting, in SMD's continuum of water at 25 °C, with SMD18's radii for Br and I and at least 2 Å for each metal. Elements past Kr have def2's scalar-relativistic core potentials, and there is no other relativity, no spin–orbit coupling and no counterpoise correction. The second continuum is C-PCM, with 1.2 times the van der Waals radii (1.32 Å for H, and at least 2.4 Å for metals) and no surface tensions. The values in a vacuum are on the same structures. There most ions with two or more negative charges don't bind their last electrons, which only the basis holds in. CCSD(T) is a composite estimate of its basis limit in a vacuum, with ωB97M-V's solvation energy added: Hartree–Fock in quadruple zeta, MP2's correlation extrapolated from triple and quadruple zeta (both by PySCF), and Psi4's DLPNO-CCSD(T) less its local MP2 in triple zeta, with its normal cut-offs, but for a tight one on pairs and looser ones on triples. The bases are jun-cc-pV(n+d)Z for H, B to F and Al to Cl, cc-pwCVnZ for the d block, and aug-cc-pwCVnZ less its highest diffuse shell for the heavier p block, with core potentials from Cu on. The d block's outer cores and the heavier p block's d shells are correlated, and other cores are frozen. On 14 small reactions of ours, the local approximation was 0.014 eV (0.6% of their mean size) from canonical CCSD(T) on average, and at most 0.04 eV (3%), and bound every complex a little too weakly.", "charges_and_bond_orders": "Charges, Wiberg's bond orders (both in intrinsic atomic orbitals) and frontier levels are ωB97M-V's in SMD. Atoms are numbered by their lines in that point's own structure, and angles are in degrees.", "free_energies": "A free energy adds to each method's energy the zero-point and thermal terms of a rigid rotor and harmonic oscillator, with Grimme's free-rotor entropy for soft modes, at 1 mol/L. Each state is the lowest arrangement that was found for it, with no symmetry number or entropy of conformers, so values are for one bond. Changes of conformer and of hydrogen bonds, the moves of protons away from an intermediate's centre or within the reactants' and products' complexes, and a metal's uptake of water are all taken to be fast.", "barriers_and_rates": "The barrier is the largest rise in free energy along the path, from the separate reactants, their complex, or any intermediate that is reached before that rise's top. B3LYP-D4, with estimated thermal terms, judges which minima off the path are so reached. But where such a minimum seemed deep enough to raise the barrier, and its way in lay within about 30 kJ/mol of that top, ωB97M-V at 25 °C settles it for all methods. Every method's barrier is along the path that is lowest by ωB97M-V, which needn't be its own lowest. Rates are Eyring's, with no tunnelling or recrossing. The continuum is that of pure water at 25 °C at every temperature, which is a rough stand-in for a hot or concentrated bath, and its own entropy is counted in the energy. Bringing molecules together costs a gas's entropy here, so a barrier from the separate reactants probably grows too fast with temperature, by roughly 15 kJ/mol in 100 K, and these rates give no reliable activation energy."}, "known_errors": "These calculations missed their check against measurements, in every method. On 31 measured rates of molecules in water, ωB97M-V's barriers are 13 kJ/mol (17%) off on average, which is over a hundredfold in rate. It orders 49 of 53 clearly different pairs of molecules' rates rightly, but its differences are about as far off as the measured ones are large. Against 19 etch rates of Si, Ge and their compounds, each taken as one site's barrier, it's 27 kJ/mol (30%) off, and orders only 16 of 21 clear pairs rightly, so it doesn't predict selectivities. Its 22 activation energies are 30 kJ/mol (51%) too low on average. No molecule tested an oxidation, fluoride's attack on Si, or any bond of Si or Ge but Si–O, and nothing tested HfO₂, ZrO₂, a low-k film or any III–V compound but AlN. For Si–O bonds, ωB97M-V's barriers are 13 kJ/mol (19%) too high on average for four methylsiloxanes with H₃O⁺ and OH⁻, but 30 (30%) too low against six etch rates of silica. In our own tests, three new searches in place of the one, with an earlier and less thorough way of following them up, moved 102 barriers by 4 kJ/mol (6%) on average, 13 of them by over 10, and by at most 26. Converging and vibrating the structures again in a triple-zeta basis on every atom moved 21 smaller cases' barriers by 1.2 kJ/mol (1.4%) on average, and by at most 4. The forces leave out the grid's response. Adding it, on a finer grid, moved 34 structures' free energies by 0.3 kJ/mol on average (0.4% of a typical barrier), and by at most 3.", "separate_reactants": {"about": "The zero of every level is the cluster alone at 1 mol/L, and the etchant together with its waters at 13.8 mol/L, which is pure water's 55.3 shared among such clusters, each in the continuum.", "cluster": {"centre": "Si3", "centre's_charge": 1.85, "centre's_neighbours": [{"atoms": "Si3–O6", "group": "O(Si), which leaves", "length_ang": 1.633, "bond_order": 0.72, "charge": -1.02, "hydrogen_bonds_accepted": 0}, {"atoms": "Si3–C2", "group": "CH₂(N)", "length_ang": 1.858, "bond_order": 0.77, "charge": -0.59, "angle_from_the_leaving_atom": 111}, {"atoms": "Si3–O4", "group": "OH", "length_ang": 1.651, "bond_order": 0.74, "charge": -0.92, "hydrogen_bonds_accepted": 0, "angle_from_the_leaving_atom": 104}, {"atoms": "Si3–O5", "group": "OH", "length_ang": 1.643, "bond_order": 0.77, "charge": -0.91, "hydrogen_bonds_accepted": 0, "angle_from_the_leaving_atom": 110}], "highest_filled_eV": -9.323, "lowest_empty_eV": 0.763}, "etchant_with_its_waters": {"molecules": "4 H₂O", "highest_filled_eV": -11.552}}, "mechanism": "associative: the centre takes a new group, and the bond breaks afterwards", "lowest_path_found": [{"point": "the reactants' complex", "molecules": "Si₂CH₉NO₃ + 4 H₂O", "free_energy_at_25_C_kJ_per_mol": {"ωB97M-V": -1.0, "PBE0-D3(BJ)": -9.4, "r²SCAN-D4": -14.3, "LC-ωPBE-D3(BJ)": -4.4, "ωB97M-V in C-PCM": 2.7}, "energy_without_thermal_terms_by_ωB97M-V_kJ_per_mol": -57.9, "centre": "Si3", "centre's_charge": 1.79, "centre's_neighbours": [{"atoms": "Si3–O6", "group": "O(Si), which leaves", "length_ang": 1.643, "bond_order": 0.7, "charge": -1.01, "hydrogen_bonds_accepted": 0}, {"atoms": "Si3–C2", "group": "CH₂(N)", "length_ang": 1.898, "bond_order": 0.69, "charge": -0.6, "angle_from_the_leaving_atom": 106}, {"atoms": "Si3–O4", "group": "OH", "length_ang": 1.659, "bond_order": 0.72, "charge": -0.94, "hydrogen_bonds_accepted": 0, "angle_from_the_leaving_atom": 103}, {"atoms": "Si3–O5", "group": "O", "length_ang": 1.594, "bond_order": 0.94, "charge": -1.04, "hydrogen_bonds_accepted": 3, "angle_from_the_leaving_atom": 114}]}, {"point": "saddle 1", "what": "Between the two ends of its descents, Si3–O9 forms and H16 moves from O9 to O4.", "unstable_mode_per_cm": "167i", "that_mode_mostly_changes": ["Si3–O9"], "free_energy_at_25_C_kJ_per_mol": {"ωB97M-V": 50.2, "PBE0-D3(BJ)": 44.4, "r²SCAN-D4": 38.2, "LC-ωPBE-D3(BJ)": 49.3, "ωB97M-V in C-PCM": 52.0}, "energy_without_thermal_terms_by_ωB97M-V_kJ_per_mol": -10.0, "centre": "Si3", "centre's_charge": 1.8, "centre's_neighbours": [{"atoms": "Si3–O6", "group": "O(Si), which leaves", "length_ang": 1.667, "bond_order": 0.66, "charge": -1.03, "hydrogen_bonds_accepted": 0}, {"atoms": "Si3–C2", "group": "CH₂(N)", "length_ang": 1.889, "bond_order": 0.73, "charge": -0.58, "angle_from_the_leaving_atom": 98}, {"atoms": "Si3–O4", "group": "OH", "length_ang": 1.664, "bond_order": 0.71, "charge": -0.88, "hydrogen_bonds_accepted": 1, "angle_from_the_leaving_atom": 99}, {"atoms": "Si3–O5", "group": "OH", "length_ang": 1.655, "bond_order": 0.75, "charge": -0.9, "hydrogen_bonds_accepted": 0, "angle_from_the_leaving_atom": 99}, {"atoms": "Si3–O9", "group": "OH", "length_ang": 2.408, "bond_order": 0.21, "charge": -0.95, "hydrogen_bonds_accepted": 2, "angle_from_the_leaving_atom": 176}]}, {"point": "intermediate 1", "what": "an adduct", "molecules": "Si₂CH₁₁NO₄ + 3 H₂O", "free_energy_at_25_C_kJ_per_mol": {"ωB97M-V": 13.7, "PBE0-D3(BJ)": 11.0, "r²SCAN-D4": 4.5, "LC-ωPBE-D3(BJ)": 11.9, "ωB97M-V in C-PCM": 18.8}, "energy_without_thermal_terms_by_ωB97M-V_kJ_per_mol": -56.9, "centre": "Si3", "centre's_charge": 1.78, "centre's_neighbours": [{"atoms": "Si3–O6", "group": "O(Si), which leaves", "length_ang": 1.771, "bond_order": 0.53, "charge": -1.04, "hydrogen_bonds_accepted": 0}, {"atoms": "Si3–C2", "group": "CH₂(N)", "length_ang": 1.91, "bond_order": 0.68, "charge": -0.58, "angle_from_the_leaving_atom": 89}, {"atoms": "Si3–O4", "group": "OH", "length_ang": 1.706, "bond_order": 0.65, "charge": -0.88, "hydrogen_bonds_accepted": 1, "angle_from_the_leaving_atom": 90}, {"atoms": "Si3–O5", "group": "OH", "length_ang": 1.695, "bond_order": 0.7, "charge": -0.92, "hydrogen_bonds_accepted": 0, "angle_from_the_leaving_atom": 90}, {"atoms": "Si3–O9", "group": "OH", "length_ang": 1.799, "bond_order": 0.53, "charge": -0.91, "hydrogen_bonds_accepted": 1, "angle_from_the_leaving_atom": 178}]}, {"point": "saddle 2", "what": "Between the two ends of its descents, Si3–O6 breaks.", "unstable_mode_per_cm": "174i", "that_mode_mostly_changes": ["Si3–O6"], "free_energy_at_25_C_kJ_per_mol": {"ωB97M-V": 39.8, "PBE0-D3(BJ)": 34.7, "r²SCAN-D4": 28.7, "LC-ωPBE-D3(BJ)": 38.9, "ωB97M-V in C-PCM": 47.7}, "energy_without_thermal_terms_by_ωB97M-V_kJ_per_mol": -27.7, "centre": "Si3", "centre's_charge": 1.79, "centre's_neighbours": [{"atoms": "Si3–O6", "group": "O(Si), which leaves", "length_ang": 2.27, "bond_order": 0.24, "charge": -1.05, "hydrogen_bonds_accepted": 2}, {"atoms": "Si3–C2", "group": "CH₂(N)", "length_ang": 1.894, "bond_order": 0.73, "charge": -0.58, "angle_from_the_leaving_atom": 84}, {"atoms": "Si3–O4", "group": "OH", "length_ang": 1.658, "bond_order": 0.75, "charge": -0.9, "hydrogen_bonds_accepted": 0, "angle_from_the_leaving_atom": 86}, {"atoms": "Si3–O5", "group": "OH", "length_ang": 1.691, "bond_order": 0.66, "charge": -0.94, "hydrogen_bonds_accepted": 0, "angle_from_the_leaving_atom": 177}, {"atoms": "Si3–O8", "group": "OH", "length_ang": 1.669, "bond_order": 0.7, "charge": -0.88, "hydrogen_bonds_accepted": 1, "angle_from_the_leaving_atom": 81}]}, {"point": "the products' complex", "molecules": "SiCH₈NO₃⁺ + SiH₃O⁻ + 3 H₂O", "free_energy_at_25_C_kJ_per_mol": {"ωB97M-V": 5.1, "PBE0-D3(BJ)": -9.3, "r²SCAN-D4": -15.7, "LC-ωPBE-D3(BJ)": 1.6, "ωB97M-V in C-PCM": 6.6}, "energy_without_thermal_terms_by_ωB97M-V_kJ_per_mol": -55.3, "centre": "Si3", "centre's_charge": 1.84, "centre's_neighbours": [{"atoms": "Si3–O6", "group": "O(Si), which leaves", "length_ang": 3.483, "bond_order": 0, "charge": -1.03, "hydrogen_bonds_accepted": 3}, {"atoms": "Si3–C2", "group": "CH₂(N)", "length_ang": 1.888, "bond_order": 0.72, "charge": -0.6}, {"atoms": "Si3–O4", "group": "OH", "length_ang": 1.64, "bond_order": 0.76, "charge": -0.91, "hydrogen_bonds_accepted": 0}, {"atoms": "Si3–O5", "group": "OH", "length_ang": 1.634, "bond_order": 0.77, "charge": -0.93, "hydrogen_bonds_accepted": 1}, {"atoms": "Si3–O8", "group": "OH", "length_ang": 1.637, "bond_order": 0.77, "charge": -0.94, "hydrogen_bonds_accepted": 0}]}], "barrier": {"at_25_C_kJ_per_mol": {"ωB97M-V": 51.2, "PBE0-D3(BJ)": 53.8, "r²SCAN-D4": 52.5, "LC-ωPBE-D3(BJ)": 53.6, "ωB97M-V in C-PCM": 52.0}, "range_over_the_methods_kJ_per_mol": 2.6, "that_range_as_percent_of_ωB97M-V's_barrier": 5, "by_ωB97M-V_it_runs": "from the reactants' complex to saddle 1", "its_parts_by_ωB97M-V_kJ_per_mol": {"energy_in_a_vacuum": 8.5, "the_continuum": 39.4, "zero_point_energy": -2.3, "thermal_enthalpy": -3.3, "minus_T_times_entropy": 8.9}, "the_same_rise_by_the_structures'_B3LYP-D4_kJ_per_mol": 66.0}, "rates": [{"celsius": 25, "barrier_by_ωB97M-V_kJ_per_mol": 51.2, "log10_of_the_rate_per_second_in_pure_water": {"ωB97M-V": 3.8, "PBE0-D3(BJ)": 3.4, "r²SCAN-D4": 3.6, "LC-ωPBE-D3(BJ)": 3.4, "ωB97M-V in C-PCM": 3.7}}, {"celsius": 80, "barrier_by_ωB97M-V_kJ_per_mol": 60.1, "log10_of_the_rate_per_second_in_pure_water": {"ωB97M-V": 4.0, "PBE0-D3(BJ)": 4.7, "r²SCAN-D4": 4.9, "LC-ωPBE-D3(BJ)": 4.1, "ωB97M-V in C-PCM": 3.7}}, {"celsius": 160, "barrier_by_ωB97M-V_kJ_per_mol": 74.7, "log10_of_the_rate_per_second_in_pure_water": {"ωB97M-V": 3.9, "PBE0-D3(BJ)": 4.6, "r²SCAN-D4": 5.4, "LC-ωPBE-D3(BJ)": 4.1, "ωB97M-V in C-PCM": 3.7}}], "net_reaction": {"about": "That bond's reaction with the neutral reagent, between separate molecules in the continuum with no explicit water, each at 1 mol/L but for water, which is pure. Against eight measured equilibria, ωB97M-V's net reactions are 28 kJ/mol (109%) too favourable for the four in which HF replaces a borate's OH, and 6 (47%) off on average for the rest.", "smiles": "NC[Si](O)(O)O[SiH3] + O >> NC[Si](O)(O)O + O[SiH3]", "free_energy_at_25_C_kJ_per_mol": {"ωB97M-V": 6.6, "PBE0-D3(BJ)": 6.8, "r²SCAN-D4": 5.5, "LC-ωPBE-D3(BJ)": 8.6, "CCSD(T)": 8.3, "ωB97M-V in C-PCM": 7.7}, "energy_without_thermal_terms_by_ωB97M-V_kJ_per_mol": 21.1}, "other_saddles_or_held_points": {"about": "These are the structures' own B3LYP-D4 energies, with no thermal terms, above the reactants' complex. None is on the paths above.", "list": [{"between": ["the reactants' complex", "an adduct"], "is_a_saddle": true, "energy_kJ_per_mol": 73.6, "changing_bonds_ang": ["Si–O 2.20"]}, {"between": ["intermediate 1", "an adduct"], "is_a_saddle": true, "energy_kJ_per_mol": 84.6, "changing_bonds_ang": ["N–H 1.39", "O–H 1.13"]}]}, "starts_in_the_search": 10786, "series": ["Si(OH)₂R–OSiH₃, in which what changes is the group R on the centre", "Si(CH₂NH₂)(OH)₂–OSiH₃ with each etchant"], "structures_ang": {"the separate cluster": ["N -1.059 0.632 -1.532", "C 0.267 1.079 -1.071", "Si 1.018 -0.174 0.078", "O 1.185 -1.661 -0.619", "O 2.465 0.431 0.565", "O 0.057 -0.453 1.368", "Si -1.498 -0.588 1.896", "H -1.496 1.349 -2.113", "H -0.977 -0.198 -2.120", "H 0.977 1.313 -1.890", "H 0.149 2.013 -0.495", "H 1.740 -1.738 -1.410", "H 3.045 -0.106 1.126", "H -2.243 -1.572 1.075", "H -2.178 0.728 1.840", "H -1.448 -1.055 3.302"], "the reactants' complex": ["N -0.155 0.589 -2.353", "C -0.707 1.350 -1.187", "Si 0.008 0.787 0.479", "O 1.463 1.553 0.695", "O 0.096 -0.803 0.541", "O -0.950 1.457 1.634", "Si -2.274 1.264 2.587", "O 2.357 -1.882 -0.334", "O 2.623 0.484 -1.640", "O -0.685 -2.146 2.702", "O -0.945 -2.036 -1.557", "H -0.480 0.972 -3.248", "H -0.457 -0.409 -2.301", "H -0.503 2.417 -1.355", "H -1.799 1.216 -1.197", "H -0.375 -1.625 1.907", "H 2.105 1.353 -0.018", "H -2.974 2.568 2.681", "H -1.862 0.834 3.944", "H -3.193 0.254 2.008", "H -0.621 -1.650 -0.690", "H 1.514 -1.517 0.069", "H 3.422 0.635 -2.165", "H 2.703 -0.429 -1.259", "H 2.971 -1.990 0.407", "H -0.261 -1.716 3.458", "H -1.904 -2.126 -1.457", "H 0.885 0.597 -2.352"], "saddle 1": ["N -2.119 0.418 0.328", "C -1.390 -0.871 0.219", "Si 0.226 -0.839 -0.759", "O 1.392 0.247 -0.281", "O 0.180 -1.261 -2.358", "O 0.890 -2.237 -0.142", "Si 1.833 -3.504 -0.573", "O -0.328 3.470 -0.211", "O -0.623 1.258 -1.585", "O 1.555 0.619 2.463", "O -0.791 2.143 2.173", "H -1.753 0.996 1.117", "H -3.129 0.300 0.444", "H -2.046 -1.602 -0.276", "H -1.184 -1.254 1.228", "H 1.174 1.125 -0.644", "H -0.143 -0.573 -2.956", "H 2.199 -4.247 0.658", "H 1.104 -4.420 -1.488", "H 3.073 -3.045 -1.249", "H 0.571 3.799 -0.358", "H -0.419 2.656 -0.809", "H 0.022 1.623 2.363", "H -0.854 1.363 -2.518", "H 1.583 0.425 1.497", "H 1.402 -0.240 2.884", "H -1.873 0.956 -0.555", "H -0.555 2.695 1.388"], "intermediate 1": ["N -2.276 0.409 0.082", "C -1.429 -0.813 -0.063", "Si 0.139 -0.641 -1.139", "O 1.497 0.065 -0.385", "O 0.174 -1.187 -2.743", "O 0.651 -2.244 -0.588", "Si 1.683 -2.914 0.465", "O -0.089 3.341 -0.592", "O -0.384 0.961 -1.769", "O 1.286 0.557 2.332", "O -0.906 2.184 1.774", "H -1.834 1.090 0.751", "H -3.219 0.197 0.424", "H -2.055 -1.601 -0.508", "H -1.165 -1.148 0.949", "H 1.591 1.001 -0.613", "H 0.464 -2.108 -2.795", "H 3.110 -2.662 0.117", "H 1.474 -2.423 1.857", "H 1.477 -4.388 0.475", "H 0.843 3.596 -0.663", "H -0.161 2.469 -1.074", "H -0.153 1.617 2.062", "H -0.320 1.029 -2.732", "H 1.092 -0.271 2.796", "H 1.408 0.293 1.389", "H -2.351 0.893 -0.822", "H -0.546 2.699 1.012"], "saddle 2": ["N 0.137 0.207 1.908", "C 1.201 0.896 1.135", "Si 1.271 0.554 -0.726", "O 2.513 -0.359 -1.335", "O 1.919 2.070 -1.101", "O 0.311 -1.425 -0.164", "Si 0.812 -2.963 -0.170", "O -0.118 0.662 -1.646", "O -2.426 1.173 1.214", "O -1.774 2.775 -0.989", "O -2.402 -1.339 0.056", "H 0.328 0.188 2.915", "H 0.068 -0.758 1.531", "H 2.174 0.593 1.553", "H 1.099 1.977 1.299", "H 2.419 -1.324 -1.335", "H 2.272 2.165 -1.997", "H -0.194 -3.886 -0.770", "H 1.126 -3.478 1.196", "H 2.069 -3.113 -0.976", "H -0.648 -0.150 -1.613", "H -1.152 2.079 -1.306", "H -0.801 0.650 1.754", "H -2.560 0.314 0.750", "H -2.248 1.817 0.491", "H -1.210 3.535 -0.779", "H -1.416 -1.400 -0.063", "H -2.775 -1.461 -0.830"], "the products' complex": ["N 1.248 -0.047 1.560", "C 2.014 0.809 0.604", "Si 0.970 1.516 -0.800", "O 1.914 2.370 -1.834", "O 0.224 0.285 -1.575", "O -0.022 -1.740 -0.063", "Si 0.295 -3.286 -0.410", "O -0.077 2.638 -0.230", "O -1.254 1.402 1.872", "O -2.519 0.516 -2.006", "O -2.388 -0.659 0.574", "H 1.854 -0.430 2.294", "H 0.783 -0.854 1.034", "H 2.821 0.191 0.181", "H 2.487 1.626 1.168", "H 2.475 1.887 -2.459", "H 0.124 -0.594 -1.039", "H 1.283 -3.885 0.539", "H 0.866 -3.454 -1.782", "H -0.927 -4.145 -0.349", "H -0.613 2.344 0.550", "H -2.768 1.452 -2.004", "H 0.484 0.481 2.016", "H -1.778 0.655 1.466", "H -1.811 1.793 2.561", "H -1.535 0.517 -1.956", "H -1.538 -1.144 0.374", "H -2.611 -0.242 -0.287"]}, "run_times": ["search by a learned potential (OrbMol-v2) plus a model of solvation (28 atoms): 588 s on 32 vCPUs (AMD EPYC).", "convergence of saddles, with the descents to their ends, by B3LYP-D4 in C-PCM water, in PySCF, 4 runs (28 atoms): 514 to 1,222 s each on 8 vCPUs (AMD EPYC).", "relaxation of the lowest candidates by B3LYP-D4 in C-PCM water, in PySCF, 3 runs (28 atoms): 350 to 601 s each on 8 vCPUs (AMD EPYC, Intel Xeon).", "vibrations by B3LYP-D4 in C-PCM water, in PySCF, 7 runs (16 to 28 atoms): 150 to 1,007 s each on 16 vCPUs (AMD EPYC, Intel Xeon).", "def2-TZVPD single points in PySCF, in four functionals in SMD water, and in ωB97M-V also in C-PCM and a vacuum, 15 runs (3 to 28 atoms): 18 to 1,279 s each on 4 vCPUs (AMD EPYC, Intel Xeon).", "search by a learned potential (OrbMol-v2) plus a model of solvation, 7 runs (12 to 16 atoms): 57 to 287 s each on 16 vCPUs (AMD EPYC, Intel Xeon).", "relaxation of the lowest candidates by B3LYP-D4 in C-PCM water, in PySCF, 7 runs (3 to 16 atoms): 17 to 267 s each on 4 vCPUs (AMD EPYC, Intel Xeon).", "vibrations by B3LYP-D4 in C-PCM water, in PySCF, 5 runs (3 to 13 atoms): 7 to 309 s each on 4 vCPUs (AMD EPYC, Intel Xeon).", "search by a learned potential (OrbMol-v2) plus a model of solvation, 2 runs (3 to 6 atoms): 10 to 18 s each on 4 vCPUs (AMD EPYC)."]}